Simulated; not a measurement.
{"formula": "KBaUBr6", "space_group": "P-31c", "property": "effective masses", "method": {"name": "r²SCAN+U without spin–orbit coupling or phonons, as the bare bands' conductivity masses, averaged over each edge's carriers at 300 K", "program": "The DFT code and BoltzTraP2 26.3.1"}, "notes": ["A carrier's mass is the harmonic mean over directions.", "The distance to the next band is the least at one k-point, among the states within 0.1 eV of the edge.", "A density-of-states mass is that of one band with both spins which would hold as many carriers.", "The moments are held in their order, which a real crystal may have lost at 300 K. Another order, even of nearly the same energy, can halve or double a heavy mass.", "Values are capped at 50 mₑ. A heavier mass is only rough, and the interpolation's noise can make it far too light.", "These masses can depend strongly on the U, and with the same U two codes differed by a quarter in one of our tests. Real carriers in such a crystal may hop as small polarons, which are left out.", "In reality an actinide's 5f bands are much changed by spin–orbit coupling and by correlation, which are left out, so the figures for any edge that is made of them are only a rough guide.", "The remaining notes are on the crystal's structure and ground state.", "The ground state's moments on uranium are the spins alone, without the orbital moments that spin–orbit coupling brings. The real moments on uranium, and their order, may be quite different, or they may vanish.", "In our tests on UO₂, CeO₂ and CeF₃, the gap in r²SCAN+U was about 1 to 3 eV too narrow (against the measured gaps in Chen and Kaltsoyannis, J. Phys. Chem. C 126, 11426, 2022; Lukens et al., Chemical Science, 2023; and Itoh et al., Journal of Luminescence, 2009).", "With spin–orbit coupling a gap in r²SCAN+U is usually too narrow, so it needn't be nearer the real one than the gap without.", "r²SCAN+U can choose the wrong magnetic order, or give one to a crystal that really has none."], "caution": "Some of these results are doubtful; see the notes after them.", "values": {"electron_mass_mₑ": 13, "electron_masses_by_direction_mₑ": {"in the ab plane": 11, "along c": 23}, "electron_density_of_states_mass_mₑ": 7.6, "effective_density_of_conduction_states_at_300_K_per_cm3": 5.3e+20, "conduction_bottom_at": "M", "distance_to_the_next_conduction_band_of_its_spin_eV": 0.0, "distance_to_the_conduction_bottom_of_the_other_spin_eV": 0.34, "hole_mass_mₑ": "over 50", "hole_masses_by_direction_mₑ": {"in the ab plane": "over 50", "along c": "over 50"}, "hole_density_of_states_mass_mₑ": 33, "effective_density_of_valence_states_at_300_K_per_cm3": 4.8e+21, "valence_top_at": "M", "distance_to_the_next_valence_band_of_its_spin_eV": 0.0, "distance_to_the_valence_top_of_the_other_spin_eV": 2.42}, "structure": {"cell": {"a": 8.055, "c": 13.403}, "sites": [["K", "2b", 0, 0, 0], ["Ba", "2c", "1/3", "2/3", 0.25], ["U", "2d", "2/3", "1/3", 0.25], ["Br", "12i", 0.0282, 0.3698, 0.6272]], "relaxed_in": "r²SCAN+U (U = 1 eV on uranium)", "starting_structure": "a calculated one from the Alexandria database"}, "ground_state": {"method": "r²SCAN+U", "program": "dft", "energy_above_hull_meV_per_atom": 56, "magnetic_order": "ferromagnetic", "kind_of_order_is_decided_in_this_method": false}, "notes_on_the_results": {"notes": ["Holes, whose edge lies at M: 480 mₑ in the ab plane and 400 along c, with a harmonic mean of 450. Their density-of-states mass, that of one band with both spins which would hold as many carriers as all their valleys do, is 33.3 mₑ. At the edge's own wavevector, the next band of its spin lies 0.01 eV lower. Among the states within 0.1 eV of the edge, that vertical distance falls to zero. The other spin's edge lies about 2.42 eV lower.", "The remaining notes are on the crystal's structure and ground state.", "The magnetic order is undecided, since the lowest states are too close to rank with confidence. The spins lie 8.1 Å or more apart and hardly couple, so they would be paramagnetic at all but the lowest temperatures."], "on_the_method": {"known_error": "We have no test on magnets or on bands as narrow as its electrons' and holes', whose masses depend strongly on the functional and the U, and whose real carriers often hop as small polarons."}}, "run_times": {"this_property": ["r²SCAN+U single point with band energies, 6 runs (18 atoms, 75 k-points, spin-polarised): from 33 s (bands at 1 k-point) to 4.3 min (bands at 320 k-points) on 16 vCPUs (Intel Xeon), summing to 12 min.", "BoltzTraP2, band interpolation and Boltzmann transport (18 atoms, 19 bands, 66 irreducible k-points): 4 s on 4 vCPUs (Intel Xeon).", "Together these used 3.2 vCPU-hours."]}}